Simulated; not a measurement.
{"formula": "Mg3PtAl3Sn2", "space_group": "P-62m", "property": "Bader charges", "method": {"name": "r²SCAN, with Bader's analysis of the density", "program": "our DFT code", "known_error": "In our tests on over 100 crystals, our DFT code's and VASP's mean charges of an element differed by 0.01 e in the median, and by about 0.3 e at most, in perchlorates, where our DFT code's match a calculation with all the electrons."}, "notes": ["A Bader charge is not an oxidation state: in a salt it's usually smaller, and in an alloy it also counts how the atoms share the space.", "Our own script averages the atoms' charges, and gives any maximum of the density on a bond between two like atoms of a non-metal or metalloid to those atoms.", "Electrons between the atoms, as in an electride, count as an atom's unless the density has a maximum there.", "The values leave out spin–orbit coupling.", "The remaining notes are on the crystal's structure and ground state.", "r²SCAN puts grey tin, the reference for Sn, about 0.1 eV per atom too far below white tin, the metal (against the real difference in Mehl et al., arXiv:2010.07168). So a metal's formation energy can be about 0.1 eV too high for each Sn atom, as our fit to measured intermetallics also finds, with a wide scatter. That changes its energy above the hull only where elemental Sn is a competing phase."], "values": {"mean_charges_e": {"Mg": 1.58, "Pt": -4.48, "Al": 1.44, "Sn": -2.29}, "mean_basin_volumes_Å3": {"Mg": 6.8, "Pt": 41.3, "Al": 10.8, "Sn": 42.5}}, "structure": {"cell": {"a": 7.142, "c": 4.057}, "sites": [["Mg", "3f", 0.3743, 0, 0], ["Pt", "1a", 0, 0, 0], ["Al", "3g", 0.7721, 0, 0.5], ["Sn", "2d", "1/3", "2/3", 0.5]], "relaxed_in": "r²SCAN", "starting_structure": "a calculated one from the Alexandria database"}, "ground_state": {"method": "r²SCAN", "program": "our DFT code", "energy_above_hull_meV_per_atom": 49, "magnetic_order": "none"}, "run_times": {"this_property": ["Our DFT code, r²SCAN single point with Bader charges (9 atoms, 588 k-points): 32 s on 4 vCPUs (AMD EPYC)."]}}